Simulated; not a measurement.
{"material": "amorphous SiO₂/largely crystalline HfO₂ with an oxide layer of 50% Nb and 50% Ta", "family": "dipole layers between amorphous silica and largely crystalline hafnia", "design": {"dopant": "Nb", "codopant": "Ta", "share": 50}, "added_cations_1e14_per_cm2": {"Nb": 3.63, "Ta": 3.63}, "method": "Learned potentials made this structure. NEP89 quenched the two films, and PET-MAD relaxed them, and then, with every mass set to 25 u, melted the middle of the stack at 5000 K, held it at 3200 K for 4.5 ps, cooled it to 1400 K in 9 ps and then to 100 K, and relaxed it. r²SCAN at 500 eV (PAW, Γ point, dipole correction) then relaxed it for up to 12 steps, towards 0.12 eV/Å. Atoms tagged 0 stayed where the potentials put them, and those tagged 2 moved as one body. The undoped stacks' and crystalline oxides' values were calculated beforehand in the DFT code, with the same PAW files. A threshold shift is the vacuum step of a blank, which is the same stack with a layer of HfO₂, less this stack's.", "check_against_measurements": "This method missed its check: for six elements, differences between mean shifts were 0.32 V off, where 0.25 was allowed and predicting no change gives 0.44. That supports a large change's direction, and not its size. The other quantities are unchecked. No measured shift was compared for Nb.", "limits": "There is no silicon channel, gate metal or fixed charge, and the layer was put at the interface by hand. The potentials have no explicit long-range electrostatics. PET-MAD's energies favour large dipoles more than r²SCAN's do, so it probably exaggerates differences between layers. The slab's free faces can set its gap. The melt's height is fixed by an assumed volume for each oxide, which the added thickness mostly repeats.", "note": "This is one small glass. Its step scatters from glass to glass by 0.6 to 1.2 V, depending on the layer, so only the mean of many is a prediction. A state's shares are as the DFT code divides it among the atoms, and another division would give other shares.", "zero_of_the_shifts": "The blank only adds HfO₂ to HfO₂, which should shift nothing, yet its vacuum step lies 0.26 ± 0.05 V from that of the stack with no layer, for an unknown cause. So the zero of these shifts is unsure by about that much, and those from the blank were mostly more negative than the measured ones. This layer's mean shift is negative from the blank and positive from the stack with no layer, so the calculation doesn't show which way it moves a threshold.", "threshold_shift_of_all_cells_V": {"mean": -0.201, "standard_error": 0.067, "cells": 128, "mean_from_the_stack_with_no_layer": 0.063}, "r2SCAN": {"vacuum_step_hafnia_less_silica_eV": -1.967, "slab_gap_eV": 3.349, "highest_filled_state_shares": {"Si": 0.0, "O": 0.95, "Hf": 0.02, "Ta": 0.0, "Nb": 0.02}, "lowest_empty_state_shares": {"Si": 0.01, "O": 0.35, "Hf": 0.02, "Ta": 0.05, "Nb": 0.57}, "threshold_shift_V": -0.055, "largest_force_left_eV_per_angstrom": 0.084, "dopants": {"Nb": {"effective_coordination_number": 4.53, "oxygen_bond_angstrom": 1.925, "share_of_its_oxygens_on_Si": 0.29, "share_of_its_oxygens_on_Hf": 0.41}, "Ta": {"effective_coordination_number": 4.87, "oxygen_bond_angstrom": 1.926, "share_of_its_oxygens_on_Si": 0.33, "share_of_its_oxygens_on_Hf": 0.39}}, "Si_O_Si_bridges": 43, "oxygens_on_one_Si": 10, "O_O_bonds": 0}, "structure_from_the_learned_potentials": {"cell_angstrom": [10.5, 10.5, 30.0], "elements": "Si O Si O Si O Si Si O O O Si O Si O O O Si O O O O Si O Si O O O O Si O O O O O O Si Si Si Si Si O O O O O Si O O O O O O O O O Si O O O Si Si O O O Si O Si O O Si Si O O Hf Hf O O Hf O Hf O O O O Hf Hf O Hf O Hf O O Hf O O O O O Hf O Hf O O O O Hf O O O O Hf O O Hf O O Hf Hf O O Hf O Hf Hf O Hf O O O Hf O O O Hf O O O O O O Hf Hf O O Ta O Nb O Ta O O O O Nb O Nb O O Ta O O O O Ta O O O O O Nb O", "tags": "0101000011111101111111011001100100101110100001111000001000010100110100101212211221211221122211122111212111112212111122111222121212212212221212221111111111111111111111111111", "positions_angstrom": [[3.743, 9.258, 7.352], [5.016, 4.087, 10.908], [0.996, 9.025, 6.51], [3.513, 1.903, 10.841], [5.669, 6.847, 7.518], [3.729, 0.395, 7.565], [1.188, 6.043, 6.191], [9.689, 3.949, 5.959], [8.31, 9.379, 12.816], [6.401, 9.808, 19.147], [9.423, 3.981, 12.402], [8.686, 1.442, 9.394], [1.996, 10.459, 10.053], [1.432, 3.911, 10.561], [6.398, 7.084, 8.943], [7.874, 6.792, 13.357], [3.141, 2.44, 15.778], [6.599, 6.272, 14.176], [0.233, 4.838, 10.068], [8.591, 0.353, 10.567], [5.624, 5.461, 13.16], [1.003, 2.365, 10.199], [3.985, 4.706, 6.312], [9.357, 1.373, 12.915], [2.015, 1.289, 10.918], [5.349, 4.508, 5.386], [6.988, 3.467, 7.22], [8.649, 2.896, 10.124], [1.452, 1.338, 12.444], [10.188, 5.199, 8.625], [9.614, 4.097, 7.587], [0.065, 9.865, 11.699], [8.946, 6.193, 8.909], [3.477, 3.138, 6.55], [1.489, 8.014, 10.656], [4.702, 2.614, 8.632], [5.559, 4.011, 12.427], [8.608, 7.821, 12.396], [4.052, 3.186, 9.997], [4.295, 1.884, 7.248], [8.184, 3.834, 11.367], [2.595, 9.152, 6.202], [4.532, 5.652, 7.562], [8.241, 4.316, 5.254], [0.747, 9.041, 8.121], [2.782, 4.178, 9.715], [0.851, 8.52, 12.073], [8.056, 7.708, 10.876], [10.204, 7.48, 12.538], [8.18, 1.117, 6.216], [0.695, 7.567, 5.844], [9.844, 1.242, 8.225], [0.072, 10.287, 6.022], [0.232, 5.026, 5.373], [1.907, 8.902, 13.247], [2.716, 5.594, 5.787], [6.854, 4.629, 6.068], [5.634, 1.477, 6.435], [7.288, 1.22, 8.626], [6.993, 3.261, 12.316], [9.772, 1.103, 6.574], [9.148, 0.04, 12.043], [5.046, 8.304, 7.015], [3.22, 8.6, 8.745], [7.526, 5.19, 10.74], [7.68, 6.535, 9.833], [6.85, 6.189, 6.578], [1.795, 9.002, 9.396], [0.929, 5.877, 7.802], [10.278, 2.436, 5.775], [2.6, 9.953, 14.266], [7.044, 1.832, 7.13], [6.861, 8.21, 20.975], [3.013, 3.0, 22.733], [5.304, 1.03, 19.081], [1.764, 6.492, 24.32], [5.867, 4.746, 24.743], [6.831, 4.617, 20.624], [2.606, 9.969, 20.732], [0.618, 4.742, 24.746], [1.765, 2.994, 24.32], [4.143, 1.108, 21.045], [8.262, 2.993, 22.734], [1.793, 8.487, 17.719], [6.726, 4.105, 18.0], [9.676, 8.242, 23.215], [7.014, 2.994, 24.32], [3.906, 6.574, 19.42], [3.025, 2.902, 20.646], [0.62, 8.242, 24.74], [4.427, 8.246, 23.215], [5.541, 9.996, 22.93], [4.407, 2.914, 19.145], [5.276, 4.896, 19.123], [4.596, 3.043, 13.294], [0.62, 1.244, 24.742], [8.261, 6.497, 22.733], [9.38, 1.149, 21.091], [1.634, 7.904, 20.803], [5.28, 8.2, 19.55], [3.06, 4.748, 24.692], [7.957, 6.481, 20.555], [0.29, 6.49, 22.93], [3.518, 0.598, 13.681], [4.142, 8.48, 21.176], [1.182, 3.456, 17.746], [7.904, 9.989, 20.605], [9.391, 8.307, 20.921], [0.292, 2.994, 22.929], [3.011, 9.993, 22.732], [8.954, 10.345, 18.847], [9.677, 4.742, 23.216], [4.105, 4.704, 21.087], [6.814, 1.393, 20.545], [0.081, 1.178, 19.321], [4.748, 0.28, 16.957], [8.311, 1.248, 24.691], [1.763, 9.992, 24.317], [0.311, 7.992, 19.324], [1.642, 1.459, 20.618], [6.961, 1.555, 17.942], [9.677, 1.245, 23.216], [5.869, 1.244, 24.745], [7.013, 6.495, 24.318], [8.046, 3.02, 20.691], [3.062, 8.244, 24.69], [2.513, 6.087, 20.707], [3.061, 1.246, 24.685], [6.463, 6.61, 19.09], [8.308, 4.745, 24.688], [4.427, 4.746, 23.216], [9.383, 4.813, 20.989], [8.312, 8.245, 24.692], [8.261, 9.996, 22.734], [10.352, 4.705, 18.836], [5.541, 2.995, 22.931], [3.012, 6.495, 22.733], [5.87, 8.247, 24.742], [8.364, 2.108, 15.835], [0.288, 9.993, 22.93], [10.264, 1.14, 17.207], [4.429, 1.244, 23.214], [7.015, 9.995, 24.321], [5.54, 6.496, 22.928], [0.851, 9.88, 19.668], [0.249, 2.73, 13.035], [2.234, 6.362, 15.797], [4.656, 1.891, 14.761], [3.787, 9.931, 19.102], [8.301, 0.682, 17.076], [0.522, 2.837, 14.857], [5.805, 0.142, 14.591], [1.562, 4.329, 20.381], [2.16, 0.956, 17.882], [2.949, 9.858, 17.134], [1.716, 0.08, 15.541], [3.017, 6.606, 17.298], [1.523, 3.959, 12.171], [5.938, 2.824, 15.646], [1.39, 2.149, 16.472], [1.399, 6.224, 18.722], [9.345, 6.546, 19.023], [7.165, 5.266, 15.3], [3.579, 9.096, 15.297], [7.621, 3.838, 16.432], [5.936, 7.601, 14.858], [7.467, 9.606, 16.415], [9.406, 2.904, 19.219], [4.201, 5.181, 17.375], [4.458, 8.172, 17.354], [5.667, 9.265, 15.75], [9.243, 4.514, 17.125]]}, "structure_after_r2SCAN": {"cell_angstrom": [10.5, 10.5, 30.0], "elements": "Si O Si O Si O Si Si O O O Si O Si O O O Si O O O O Si O Si O O O O Si O O O O O O Si Si Si Si Si O O O O O Si O O O O O O O O O Si O O O Si Si O O O Si O Si O O Si Si O O Hf Hf O O Hf O Hf O O O O Hf Hf O Hf O Hf O O Hf O O O O O Hf O Hf O O O O Hf O O O O Hf O O Hf O O Hf Hf O O Hf O Hf Hf O Hf O O O Hf O O O Hf O O O O O O Hf Hf O O Ta O Nb O Ta O O O O Nb O Nb O O Ta O O O O Ta O O O O O Nb O", "tags": "0101000011111101111111011001100100101110100001111000001000010100110100101212211221211221122211122111212111112212111122111222121212212212221212221111111111111111111111111111", "positions_angstrom": [[3.743, 9.258, 7.352], [4.972, 3.966, 10.944], [0.996, 9.025, 6.51], [3.486, 1.785, 10.766], [5.669, 6.847, 7.518], [3.729, 0.395, 7.565], [1.188, 6.043, 6.191], [9.689, 3.949, 5.959], [8.305, 9.26, 12.802], [6.397, 8.982, 19.187], [9.398, 3.85, 12.466], [8.7, 1.37, 9.398], [1.906, 10.359, 10.11], [1.379, 3.846, 10.602], [6.398, 7.084, 8.943], [7.778, 6.653, 13.353], [3.174, 1.768, 15.775], [6.669, 5.877, 14.215], [0.208, 4.786, 10.069], [8.727, 0.214, 10.521], [5.606, 5.113, 13.259], [0.949, 2.291, 10.278], [3.985, 4.706, 6.312], [9.382, 1.254, 12.869], [1.991, 1.204, 10.938], [5.349, 4.508, 5.386], [6.988, 3.467, 7.22], [8.684, 2.799, 10.153], [1.507, 1.264, 12.49], [10.188, 5.199, 8.625], [9.614, 4.097, 7.587], [0.134, 9.7, 11.88], [8.946, 6.193, 8.909], [3.477, 3.138, 6.55], [1.412, 7.873, 10.576], [4.702, 2.614, 8.632], [5.526, 3.722, 12.435], [8.523, 7.683, 12.398], [4.007, 3.114, 9.993], [4.295, 1.884, 7.248], [8.192, 3.729, 11.38], [2.595, 9.152, 6.202], [4.532, 5.652, 7.562], [8.241, 4.316, 5.254], [0.747, 9.041, 8.121], [2.73, 4.098, 9.749], [0.81, 8.258, 12.044], [7.955, 7.628, 10.893], [10.103, 7.267, 12.46], [8.18, 1.117, 6.216], [0.695, 7.567, 5.844], [9.844, 1.242, 8.225], [0.072, 10.287, 6.022], [0.232, 5.026, 5.373], [1.919, 8.4, 13.218], [2.716, 5.594, 5.787], [6.854, 4.629, 6.068], [5.634, 1.477, 6.435], [7.288, 1.22, 8.626], [6.987, 3.057, 12.25], [9.772, 1.103, 6.574], [9.194, -0.108, 12.034], [5.046, 8.304, 7.015], [3.22, 8.6, 8.745], [7.549, 5.09, 10.73], [7.655, 6.46, 9.828], [6.85, 6.189, 6.578], [1.774, 8.932, 9.392], [0.929, 5.877, 7.802], [10.278, 2.436, 5.775], [2.618, 9.413, 14.264], [7.044, 1.832, 7.13], [6.844, 7.359, 20.997], [2.981, 2.137, 22.768], [5.311, 0.212, 19.199], [1.732, 5.629, 24.354], [5.836, 3.883, 24.778], [6.835, 3.694, 20.491], [2.573, 9.128, 20.774], [0.586, 3.88, 24.781], [1.733, 2.131, 24.354], [4.131, 0.278, 21.091], [8.231, 2.13, 22.768], [1.734, 7.768, 17.699], [6.635, 3.487, 17.752], [9.644, 7.379, 23.25], [6.983, 2.132, 24.355], [3.906, 5.74, 19.406], [3.021, 2.088, 20.68], [0.588, 7.38, 24.775], [4.395, 7.383, 23.25], [5.51, 9.133, 22.965], [4.424, 2.097, 19.189], [5.238, 4.07, 19.042], [4.561, 2.648, 13.188], [0.588, 0.382, 24.777], [8.23, 5.634, 22.768], [9.394, 0.309, 21.119], [1.604, 7.076, 20.83], [5.263, 7.374, 19.568], [3.029, 3.885, 24.726], [7.915, 5.607, 20.585], [0.258, 5.628, 22.965], [3.494, 0.064, 13.616], [4.11, 7.6, 21.197], [1.21, 2.712, 17.766], [7.914, 9.137, 20.633], [9.378, 7.482, 20.955], [0.26, 2.132, 22.964], [2.979, 9.131, 22.767], [8.955, 9.586, 18.859], [9.645, 3.879, 23.251], [4.095, 3.88, 21.123], [6.813, 0.501, 20.679], [0.116, 0.36, 19.319], [4.777, -0.474, 17.125], [8.28, 0.385, 24.726], [1.731, 9.13, 24.352], [0.283, 7.18, 19.354], [1.649, 0.636, 20.636], [6.97, 0.891, 18.13], [9.645, 0.382, 23.25], [5.837, 0.381, 24.78], [6.981, 5.632, 24.353], [8.065, 2.131, 20.719], [3.03, 7.382, 24.725], [2.536, 5.283, 20.721], [3.029, 0.383, 24.72], [6.436, 5.78, 19.123], [8.277, 3.883, 24.723], [4.395, 3.883, 23.251], [9.342, 3.94, 21.057], [8.28, 7.382, 24.726], [8.229, 9.133, 22.769], [10.356, 3.894, 18.863], [5.509, 2.132, 22.966], [2.98, 5.632, 22.768], [5.838, 7.384, 24.777], [8.311, 1.475, 15.892], [0.256, 9.13, 22.964], [10.267, 0.449, 17.196], [4.397, 0.382, 23.249], [6.983, 9.132, 24.355], [5.509, 5.634, 22.963], [0.837, 9.057, 19.702], [0.262, 2.592, 13.086], [2.256, 5.721, 15.744], [4.634, 1.426, 14.605], [3.738, 9.116, 19.154], [8.291, 0.075, 17.164], [0.541, 2.408, 14.936], [5.748, -0.35, 14.631], [1.574, 3.53, 20.397], [2.138, 0.223, 17.906], [2.906, 9.123, 17.176], [1.693, -0.517, 15.524], [2.987, 5.863, 17.281], [1.485, 3.882, 12.216], [5.969, 2.318, 15.446], [1.387, 1.465, 16.425], [1.381, 5.453, 18.724], [9.327, 5.707, 19.108], [7.41, 4.77, 15.138], [3.592, 8.552, 15.302], [7.668, 3.278, 16.289], [5.944, 7.046, 15.07], [7.473, 9.055, 16.415], [9.439, 2.082, 19.24], [4.086, 4.371, 17.346], [4.372, 7.427, 17.375], [5.646, 8.779, 15.805], [9.263, 3.802, 17.146]]}, "run_times": ["melt and quench of 2 cells with the learned potential PET-MAD, 64 runs (172 atoms): 2,566 to 5,999 s each on 4 vCPUs (AMD EPYC, Intel Xeon).", "r²SCAN relaxation, 128 runs (172 atoms): 135 to 1,030 s each on 16 vCPUs (AMD EPYC, Intel Xeon).", "HSE06 single point, 4 runs (172 atoms): 442 to 1,088 s each on 16 vCPUs (AMD EPYC, Intel Xeon)."]}